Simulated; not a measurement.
{"formula": "LuY3O6", "space_group": "C2", "property": "point defect", "of": {"defect": "Lu on Y's site", "site": ["Y", "4c", 0.2174, 0.5319, 0.4671]}, "method": {"name": "HSE06 supercell at one k-point, with the atoms held where r²SCAN left them after a search in PBEsol, and corrected for its size", "program": "VASP 6.6.1, with our DFT code for the band gap and the permittivities, and pydefect 0.10.1 for the correction"}, "notes": ["An electron that might trap itself beside it wasn't sought.", "The remaining notes are on the crystal's structure and ground state.", "The gap in r²SCAN is typically 20 to 30% too narrow, by our tests."], "caution": "Some of these results are doubtful; see the notes after them.", "values": {"stable_charges": null, "transition_levels": null}, "structure": {"cell": {"a": 14.913, "b": 10.548, "c": 10.543, "beta": 134.99}, "sites": [["Lu", "2a", 0, 0, 0], ["Lu", "2a", 0, 0.498, 0], ["Lu", "4c", 0.249, 0.2819, 0.2166], ["Y", "2b", 0, 0.0636, 0.5], ["Y", "2b", 0, 0.5656, 0.5], ["Y", "4c", 0.0009, 0.2808, 0.2478], ["Y", "4c", 0.0005, 0.7827, 0.7504], ["Y", "4c", 0.2174, 0.5319, 0.4671], ["Y", "4c", 0.2187, 0.0319, 0.969], ["Y", "4c", 0.249, 0.7819, 0.2809], ["O", "4c", 0.0959, 0.6501, 0.2038], ["O", "4c", 0.0981, 0.4119, 0.4879], ["O", "4c", 0.0995, 0.1517, 0.995], ["O", "4c", 0.1017, 0.9104, 0.7087], ["O", "4c", 0.128, 0.9249, 0.2778], ["O", "4c", 0.1285, 0.423, 0.9793], ["O", "4c", 0.1301, 0.1409, 0.4787], ["O", "4c", 0.1305, 0.6427, 0.7814], ["O", "4c", 0.1395, 0.8818, 0.0202], ["O", "4c", 0.1409, 0.1842, 0.7626], ["O", "4c", 0.1417, 0.3798, 0.2587], ["O", "4c", 0.1432, 0.6863, 0.5239]], "relaxed_in": "r²SCAN", "starting_structure": "a guess, made by putting other elements into another crystal's structure, and relaxing or resizing it with learned potentials"}, "ground_state": {"method": "r²SCAN", "program": "our DFT code", "energy_above_hull_meV_per_atom": 2, "magnetic_order": "none"}, "notes_on_the_results": {"notes": ["Charges from +2 to −2 were calculated, in a supercell of 80 atoms whose images lie 10.5 Å apart. There, at one mean-value k-point, away from Γ, VASP relaxed 19 defect structures with PBEsol, and then, with r²SCAN, the best at each charge that the defect held. A relaxation stops, often at its first step in the second functional, once it is predicted to gain under 4 meV more in the first or 8 meV in the second, and that gain is counted. One that runs out of steps may have up to 50 meV left. The size correction (after Kumagai and Oba) uses a static permittivity of 12.7 to 12.9 by axis. Of three sites it is on the one that is lowest at a charge of 0, by 0.00 and 0.01 eV in PBEsol. Its other charges were started only there, and on another site its levels may differ. Of the seven sites that Y has, only three were calculated.", "VASP then ran HSE06 on five of the defect's structures and on the perfect cell, with the atoms held. Those are the states that were stable in r²SCAN or might become so, and the hybrid hasn't tested any other charge. The valence-band top is the perfect cell's highest level, moved by r²SCAN's step from its k-point to the true top, and the gap of 5.6 eV is HSE06's by our DFT code.", "Its levels in HSE06 aren't settled, since the study in r²SCAN, with self-interaction taken out, traps a hole on it, and the hybrid binds it less than that study does, and by under 0.6 eV if at all, on a structure from that study.", "Counting from the valence-band top, the study from r²SCAN's energies, in the same gap, has (+2/+1) unsettled at 0.06 eV; (+1/0) at 0.53 eV; (0/−1) at 5.37 eV. That study's energy at a charge of +1 isn't plain r²SCAN's, whose self-interaction tends to spread a carrier. The trapped hole's energy is taken from its orbital, as calculated in the same structure without that carrier. Not all of that study's levels are settled.", "These further numbers aren't settled. By HSE06's own states, at +2, +1, 0, −1 and −2, the metastable (+1/0) lies 0.13 eV above the valence-band top, (+2/0) lies 0.37 eV above the valence-band top and (0/−1) lies 0.15 eV below the conduction-band bottom."], "on_the_method": {"known_error": "This sort of defect wasn't checked systematically, but donors' levels deeper than 0.1 eV were 0.3 eV from measured ones on average, and anion vacancies' 0.5 eV."}}, "run_times": {"this_property": ["Our DFT code, r²SCAN single point (40 atoms, 24 k-points): 16 s on 16 vCPUs (AMD EPYC).", "Our DFT code, HSE06 single point with band energies (40 atoms, 2×2×2 k-mesh, bands at 2 k-points): 5.1 min on 16 vCPUs (AMD EPYC).", "Our DFT code, r²SCAN single point with band energies (40 atoms, 32 k-points, bands at 4 k-points): 25 s on 16 vCPUs (AMD EPYC).", "Our DFT code, r²SCAN DFPT Γ-point phonons, permittivity and Born charges with their ground state (40 atoms, 24 k-points, further k-points of its own for the field's response): 5.0 min on 16 vCPUs (AMD EPYC).", "pydefect, finite-size charge corrections, 28 runs: 2 to 7 s each on 4 vCPUs, summing to 79 s.", "Its runs, timed or not, include those on the perfect crystal, and the semilocal search for the defect's structures."]}}